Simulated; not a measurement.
{"formula": "Ca6VO8", "space_group": "I4/mmm", "property": "band gap and magnetic moments under pressure", "method": {"name": "r²SCAN+U (U = 1 eV on V), from cells of slightly less and more volume with the shape and atoms relaxed, at 0 K", "program": "dft", "known_error": "In our tests of r²SCAN on nine mostly stiff crystals without moments, the gap's dE/d ln V was on average 1.0 eV from the measured one and its dE/dP 7 meV per GPa, though a soft crystal's error per GPa can be many times that, and those tests say nothing of a magnet's slopes."}, "notes": ["The remaining notes are on the crystal's structure and ground state.", "r²SCAN+U can choose the wrong magnetic order, or give one to a crystal that really has none.", "A U can give moments to a compound with one d electron that really has none, as it does the metal SrVO₃, and VO₂, whose ions really pair.", "With a U, an order of the d orbitals can distort a crystal far more than it really does."], "caution": "Some of these results are doubtful; see the notes after them.", "structure": {"cell": {"a": 6.633, "c": 9.419}, "sites": [["Ca", "4c", 0, 0.5, 0], ["Ca", "8f", 0.25, 0.25, 0.25], ["V", "2a", 0, 0, 0], ["O", "4d", 0, 0.5, 0.25], ["O", "4e", 0, 0, 0.2148], ["O", "8h", 0.2104, 0.2104, 0]], "relaxed_in": "r²SCAN+U (U = 1 eV on V)", "starting_structure": "a calculated one from the Alexandria database"}, "values": {"gap_slope_with_pressure_meV_per_GPa": -8.4, "gap_slope_with_log_volume_eV": 0.98, "least_direct_gap_slope_with_log_volume_eV": 0.68, "log_moment_slope_with_log_volume": 0.17, "hydrostatic_bulk_modulus_GPa": 116}, "ground_state": {"method": "r²SCAN+U", "program": "dft", "energy_above_hull_meV_per_atom": 27, "band_gap_eV": 1.11, "magnetic_order": "ferromagnetic", "kind_of_order_is_decided_in_this_method": false}, "notes_on_the_results": {"notes": ["With 2% less and more volume (steps of 0.02 in ln V), and the shape and atoms relaxed, in the same magnetic order, the pressure changes by +2.42 and −2.22 GPa, which is a bulk modulus of 116 GPa. Each 1% of volume changes a by 0.33% and c by 0.35%.", "The r²SCAN+U gap changes by −20 meV when squeezed and by +19 meV when stretched, so dE/d ln V is 0.98 eV and dE/dP is −8.4 meV per GPa.", "The least direct gap changes by −14 meV when squeezed and by +13 meV when stretched, so its dE/d ln V is 0.68 eV and its dE/dP is −5.9 meV per GPa.", "The integral of the spin density's size, which is 0.08 μB per atom, changes by −0.33% when squeezed and by +0.33% when stretched, so d ln m/d ln V is 0.17. The net moment doesn't change.", "Its elastic constants didn't settle whether the structure is mechanically stable, and these results are for it with its symmetry kept.", "A slope of under 1 eV in the volume is within the method's error, so even its sign is unsure.", "The remaining notes are on the crystal's structure and ground state.", "The crystal's structure is within 0.1 Å of space group Fm-3m.", "The crystal's relaxation began in space group Fm-3m with 15 atoms in the primitive cell, and didn't keep that symmetry.", "The magnetic order is undecided, since the lowest states are too close to rank with confidence.", "The gap depends on the order: in r²SCAN+U and on the same k-points, another state, with opposed spins and no net moment, has a gap that is 0.16 eV wider."]}, "run_times": {"this_property": ["r²SCAN+U relaxation in a fixed cell, 6 runs (15 atoms, 200 k-points, spin-polarised): from 28 s (1 step) to 80 s (4 steps) on 16 vCPUs, summing to 4.7 min.", "r²SCAN+U single point with band energies, 3 runs (15 atoms, 200 k-points, spin-polarised): from 18 s to 26 s (both of those: bands at 43 k-points) on 16 vCPUs, summing to 66 s.", "Together these used 93 vCPU-minutes."]}}